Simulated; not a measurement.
{"formula": "RbB3O5", "space_group": "P2_12_12_1", "property": "band gap", "method": {"name": "HSE06, without phonons or spin–orbit coupling, but for the values that name the coupling", "program": "dft"}, "notes": ["Coordinates of k are in the reciprocal axes of the conventional cell."], "structure": {"cell": {"a": 5.387, "b": 8.212, "c": 10.167}, "sites": [["Rb", "4a", 0.005, 0.2047, 0.133], ["B", "4a", 0.0396, 0.9421, 0.8144], ["B", "4a", 0.0943, 0.1554, 0.6486], ["B", "4a", 0.2037, 0.6139, 0.0361], ["O", "4a", 0.0579, 0.5523, 0.9394], ["O", "4a", 0.0619, 0.7811, 0.79], ["O", "4a", 0.1408, 0.4993, 0.5989], ["O", "4a", 0.1975, 0.771, 0.0775], ["O", "4a", 0.1946, 0.0491, 0.752]], "relaxed_in": "r²SCAN", "starting_structure": "a calculated one from the Materials Project"}, "values": {"band_gap_eV": 7.34, "gap_type": "direct", "valence_top_at": "Γ", "conduction_bottom_at": "Γ", "least_direct_gap_eV": 7.34, "band_gap_with_spin_orbit_eV": 7.33}, "ground_state": {"method": "r²SCAN", "program": "dft", "energy_above_hull_meV_per_atom": 0, "band_gap_eV": 6.24, "magnetic_order": "none"}, "notes_on_the_results": {"notes": ["The valence bands are as high at a point near k = (0, 0.33, 0), to within 0.01 eV.", "The gap with spin–orbit coupling is HSE06's, less the 0.01 eV that the coupling takes from the gap in r²SCAN on this structure."], "on_the_method": {"known_error": "In our tests on 19 crystals other than halides to which it gave over 6 eV, HSE06 missed the measured gap, mostly an edge of absorption, by 0.65 eV on average, and was usually too narrow."}}, "run_times": {"this_property": ["HSE06 single point with band energies (36 atoms, 18 k-points, bands at 7 k-points): 35 s on 16 vCPUs (AMD EPYC).", "r²SCAN+SOC single point with band energies (36 atoms, 24 k-points, with a search for the band edges over many further k-points): 1.9 min on 16 vCPUs (AMD EPYC).", "Together these used 40 vCPU-minutes.", "Of these, the runs added for a study of the band edges with spin–orbit coupling (methods run: r²SCAN+SOC) used 31 vCPU-minutes.", "A calculation may also rest on runs that weren't added for it."]}}